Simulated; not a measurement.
{"formula": "Sc8CP3Se4", "space_group": "R-3m", "property": "electric field gradients and quadrupole couplings", "method": {"name": "r²SCAN", "program": "dft", "known_error": "In our tests on 74 crystals, 83 quadrupole couplings of various elements lay typically 10% from the measured ones, and within 25% four times in five, though small ones can be far off."}, "notes": ["The gradients are for atoms at rest. Vzz is the tensor's principal value of largest size. A coupling is the size of eQVzz/h, for the isotope's tabulated quadrupole moment Q (Stone, IAEA, INDC(NDS)-0833, 2021). A site's number counts its element's sites in the structure's order."], "caution": "Some of these results are doubtful; see the notes after them.", "values": {"sites": {"Sc1": {"Vzz_1e21_V_per_m2": 0.4, "asymmetry": 0.0, "Vzz_axis": "along c", "isotope": "45Sc", "quadrupole_coupling_size_MHz": 2.11, "highest_NQR_line_MHz": 0.452}, "Sc2": {"Vzz_1e21_V_per_m2": -0.53, "asymmetry": 0.41, "Vzz_axis": "towards a neighbouring C", "isotope": "45Sc", "quadrupole_coupling_size_MHz": 2.8, "highest_NQR_line_MHz": 0.591}, "C": {"Vzz_1e21_V_per_m2": 0.09, "asymmetry": 0.0}, "P": {"Vzz_1e21_V_per_m2": -0.26, "asymmetry": 0.3}, "Se1": {"Vzz_1e21_V_per_m2": 1.64, "asymmetry": 0.0}, "Se2": {"Vzz_1e21_V_per_m2": -3.36, "asymmetry": 0.74}}}, "structure": {"cell": {"a": 7.463, "c": 18.716}, "sites": [["Sc", "6c", 0, 0, 0.2576], ["Sc", "18h", 0.1549, 0.8451, 0.0714], ["C", "3a", 0, 0, 0], ["P", "9e", 0.5, 0, 0], ["Se", "3b", 0, 0, 0.5], ["Se", "9d", 0.5, 0, 0.5]], "relaxed_in": "r²SCAN", "starting_structure": "a calculated one from the Alexandria database"}, "ground_state": {"method": "r²SCAN", "program": "dft", "energy_above_hull_meV_per_atom": 26, "magnetic_order": "none"}, "notes_on_the_results": {"notes": ["At C, P, Se1 and Se2, a coarser mesh of k-points may change the gradient by up to a quarter, or by 0.04 × 10²¹ V/m² where it is small."]}, "run_times": {"this_property": ["r²SCAN single point with electric field gradients, 2 runs (16 atoms): 11 s (7×7×7 k-mesh) and 15 s (9×9×9 k-mesh) on 16 vCPUs (AMD EPYC)."]}}